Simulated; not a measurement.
{"formula": "LaY3Ru", "space_group": "Cm", "property": "magnetic moments under pressure", "method": {"name": "r²SCAN, from cells of slightly less and more volume with the shape and atoms relaxed, at 0 K", "program": "dft", "known_error": "In our tests of r²SCAN on three strongly magnetic metals, the net moment's fall with pressure was within 12% of the measured one in two of them, but three times too small in YFe₂, and in 29 crystals whose d ln m/d ln V was 1 or more, another meta-GGA found no magnetic order in half, and typically differed by a factor of two in the rest."}, "caution": "The crystal's structure or ground state is in some doubt; see the notes after the results.", "values": {"log_moment_slope_with_log_volume": null, "hydrostatic_bulk_modulus_GPa": 35.4}, "structure": {"cell": {"a": 12.226, "b": 3.93, "c": 13.228, "beta": 112.29}, "sites": [["La", "2a", 0, 0, 0], ["La", "2a", 0.0979, 0, 0.2818], ["Y", "2a", 0.1038, 0, 0.6116], ["Y", "2a", 0.2323, 0, 0.8831], ["Y", "2a", 0.4197, 0, 0.3756], ["Y", "2a", 0.4429, 0, 0.7464], ["Y", "2a", 0.7767, 0, 0.1364], ["Y", "2a", 0.7803, 0, 0.516], ["Ru", "2a", 0.4246, 0, 0.1069], ["Ru", "2a", 0.7764, 0, 0.7353]], "relaxed_in": "r²SCAN", "starting_structure": "a calculated one from the Open Quantum Materials Database"}, "ground_state": {"method": "r²SCAN", "program": "dft", "energy_above_hull_meV_per_atom": 65, "magnetic_order": "ferromagnetic", "kind_of_order_is_decided_in_this_method": false}, "notes_on_the_results": {"notes": ["With 0.5% less and more volume (steps of 0.005 in ln V), and the shape and atoms relaxed, in the same magnetic order, the pressure changes by +0.176 and −0.177 GPa, which is a bulk modulus of 35.4 GPa. Each 1% of volume changes a by 0.48%, b by −0.18% and c by 0.75%, and the angles too.", "The usual steps of 2%, with a looser tolerance on the forces, were set aside, since a cell's spin density had fallen by over half, or doubled. That may be the crystal's own response, in which case these results hold only for small changes of volume, or it may be numerical, as where a run ends in a higher electronic state.", "Its elastic constants, which are themselves uncertain, give a hydrostatic bulk modulus that differs by over 5%, so the modulus and any slopes are rough.", "The three cells that give the values were all relaxed in the DFT code. The run times, inputs and messages also cover those of the larger steps.", "The remaining notes are on the crystal's structure and ground state.", "The magnetic order is undecided, since the lowest states are too close to rank with confidence. DFT often gives a metal weak moments that the real one lacks, so this one's may not be real."]}, "run_times": {"this_property": ["r²SCAN relaxation in a fixed cell, 10 runs (10 atoms, 320 k-points, spin-polarised): from 3.5 min (4 steps) to 20 min (6 steps) on 16 vCPUs, summing to 97 min.", "r²SCAN relaxation in a fixed cell, 5 runs (10 atoms, 320 k-points, spin-polarised): from 5.7 min (1 step) to 21 min (5 steps) on 16 vCPUs (Intel Xeon), summing to 53 min.", "Together these used 40 vCPU-hours."]}}